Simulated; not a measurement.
{"formula": "SiC", "space_group": "P3m1", "property": "large polarons", "method": {"name": "r²SCAN, by Fröhlich's model and Feynman's solution of it, from the band masses, the Born charges and the vibrations at Γ", "program": "our DFT code", "known_error": "In our tests on six simple semiconductors and halides, the electrons' coupling lay within 20% of the value that follows from measurements in five (listed by Devreese, arXiv:cond-mat/0004497) and was half of it in CuCl (whose measured phonon we took from memory), and holes, edges of d or f bands and compounds of Pb, Bi or Po weren't tested."}, "notes": ["Masses are in electron masses, at the polar phonons' energy from each band edge, and α is the Fröhlich coupling. The model leaves out short-range forces, which can trap a carrier whatever its α.", "The remaining notes are on the crystal's structure and ground state.", "The gap in r²SCAN is typically 20 to 30% too narrow, by our tests."], "caution": "The crystal's structure or ground state is in some doubt; see the notes after the results.", "values": {"electron_frohlich_coupling": 0.343, "electron_polaron_binding_meV": 42, "electron_polaron_mass_m_e": 0.42, "hole_frohlich_coupling": 0.596, "hole_polaron_binding_meV": 73, "hole_polaron_mass_m_e": 1.2, "mean_longitudinal_polar_phonon_meV": 121}, "structure": {"cell": {"a": 3.078, "c": 12.593}, "sites": [["Si", "1a", 0, 0, 0], ["Si", "1a", 0, 0, 0.4005], ["Si", "1b", "1/3", "2/3", 0.2001], ["Si", "1b", "1/3", "2/3", 0.6005], ["Si", "1c", "2/3", "1/3", 0.8003], ["C", "1a", 0, 0, 0.15], ["C", "1a", 0, 0, 0.5509], ["C", "1b", "1/3", "2/3", 0.3505], ["C", "1b", "1/3", "2/3", 0.7505], ["C", "1c", "2/3", "1/3", 0.9503]], "relaxed_in": "r²SCAN", "starting_structure": "a calculated one from the Materials Project"}, "ground_state": {"method": "r²SCAN", "program": "our DFT code", "energy_above_hull_meV_per_atom": 0, "magnetic_order": "none"}, "notes_on_the_results": {"notes": ["ε∞ is 6.58 and ε₀ is 9.92, and 1/ε∞ − 1/ε₀, as a mean over directions, is 0.0510. The longitudinal polar modes that screen most lie at about 121 meV.", "Electrons, at L: the conductivity mass is 0.39, and α uses ⟨√m⟩² = 0.40. Summed over the polar modes, α is 0.34, and with a mean phonon of 121 meV the length √(ħ/2mω) is 8.9 Å. The polaron is bound by 41.6 meV, and its mass is 0.42. With the band's anisotropy, the coupling adds to the polaron's mass, to first order, as α = 0.38 would in a round band. By direction and band, the masses run from about 0.23 to 0.93 or more, so one mass stands for them only roughly.", "Holes, at Γ: the conductivity mass is 1.1, and α uses ⟨√m⟩² = 1.2, over 2 bands. Summed over the polar modes, α is 0.60, and with a mean phonon of 121 meV the length √(ħ/2mω) is 5.1 Å. That is only a few atomic spacings, so the model's values are rough. The polaron is bound by 72.7 meV, and its mass is 1.2. By direction and band, the masses run from about 0.54 to 4.1 or more, so one mass stands for them only roughly.", "Each band within 0.12 eV of an edge is calculated out to 0.4 Å⁻¹ from it, and interpolated smoothly between the calculated directions. The conductivity mass is from the carriers' mean squared speed in those bands, by Boltzmann's weights. Their kT is set to two fifths of the phonons' energy, so that a parabolic band's current would be carried at that energy.", "For the coupling and the range of masses, a band is taken as a parabola in each direction, which understates α and the polaron's mass where it flattens further out. Where it doesn't reach the phonons' energy, the parabola is fitted where it comes nearest to that, and is rough. In the coupling, a split-off band counts by its Boltzmann factor at 300 K, or is left out if it's over 0.04 eV away and flat in some direction. A polaron's mass is the conductivity mass times the factor that Feynman's whole solution gives for the ellipsoid that best fits its band.", "The remaining notes are on the crystal's structure and ground state.", "Another structure of this formula is level with the crystal within the error of its estimate. The estimate rests on a stored DFT result in VASP's r²SCAN, shifted by a fit to the scale of our DFT code's r²SCAN. Only the shift depends on a structure that a learned potential relaxed."]}, "run_times": {"this_property": ["Our DFT code, r²SCAN DFPT Γ-point phonons, permittivity and Born charges with their ground state (10 atoms, 144 k-points, 896-point k-mesh for the field's response in a reduced basis): 66 s on 16 vCPUs (AMD EPYC).", "Our DFT code, r²SCAN single point with band energies, 3 runs (10 atoms, 144 k-points): from 10 s (bands at 56 k-points) to 47 s (bands at 169 k-points) on 4 vCPUs, summing to 69 s.", "Together these used 22 vCPU-minutes."]}}